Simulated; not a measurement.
{"formula": "YTi2Pt9", "space_group": "P4/mmm", "property": "optical response and colour of a metal", "method": {"name": "r²SCAN", "program": "dft", "known_error": "In our tests on 21 metals, its reflectance near 633 nm missed the measured one by 4 percentage points in the median, but by 19 to 28 in copper, TiN and AuAl₂, and in an earlier test by 38 in VN."}, "notes": ["The spectrum is that of independent particles, without local fields or spin–orbit coupling. The free electrons' damping isn't calculated, but taken as 0.1 eV. The transitions between bands are smeared by 0.1 eV, and their lifetimes, which would smooth peaks and dips, are left out.", "A reflectance is a flat surface's at normal incidence, and the colour is that of its mirror reflection in daylight. They and ε are means over polarisations. The film is free-standing and has that mean ε, and the sunlight is AM1.5G. The sphere is far smaller than the wavelength, and a value for a range is a mean over photon energy.", "The lowest plasmon is taken as the first energy at which ε₁ rises through zero with an ε₂ under 2, or under 5 if that zero is sharp. The strongest peak of energy loss can lie far higher. Over 8 eV ε₁ often grazes zero, so the plasmon can be many eV wide, and another zero could have counted. Its energy hasn't been tested against measurement."], "structure": {"cell": {"a": 3.981, "c": 11.928}, "sites": [["Y", "1a", 0, 0, 0], ["Ti", "2g", 0, 0, 0.3353], ["Pt", "1c", 0.5, 0.5, 0], ["Pt", "2e", 0, 0.5, 0.5], ["Pt", "2h", 0.5, 0.5, 0.34], ["Pt", "4i", 0, 0.5, 0.1809]], "relaxed_in": "r²SCAN", "starting_structure": "a calculated one from the Alexandria database"}, "values": {"unscreened_plasma_energy_of_free_electrons_eV": 2.94, "least_unscreened_plasma_energy_over_polarisations_eV": 2.7, "polarisation_of_plasmon_and_onset": "across c", "lowest_plasmon_eV": 21.47, "interband_onset_eV": null, "reflectance_percent": {"450 nm": 62, "550 nm": 62, "633 nm": 59, "650 nm": 59}, "permittivity_at_633_nm": {"ε1": 20, "ε2": 37}, "interband_ε2": {"0.5 eV": 21, "0.75 eV": 25, "1 eV": 36, "1.25 eV": 35, "1.5 eV": 32, "2 eV": 38, "3 eV": 30, "5 eV": 8.2}, "colour_CIELAB": {"L*": 83, "a*": -2, "b*": -1, "C*": 3}, "sunlight_absorbed_by_an_opaque_piece_percent": 40, "daylight_through_a_10_nm_film_percent": 9, "width_of_hyperbolic_range_eV": 0.0, "absorption_of_a_small_sphere_in_water_um2_per_um3": {"400 to 700 nm": 7.0, "700 to 1350 nm": 2.6}, "mean_interband_ε2_from_800_to_2500_nm": 31}, "ground_state": {"method": "r²SCAN", "program": "dft", "energy_above_hull_meV_per_atom": 0, "magnetic_order": "none"}, "notes_on_the_results": {"notes": ["The free electrons' plasma energy is 2.94 eV (3.1 across c and 2.7 along c). The plasmon is given for light polarised across c, where the crystal conducts best. That polarisation's ε₁ first rises through zero at 0.41 eV, but with an ε₂ of 28 that is too damped to count as a plasmon. The lowest zero that is sharp, or has little loss, is the plasmon at 21.47 eV.", "Up to 8 eV, the mean ε₂ of the transitions between bands has a local peak of 42 at 2.3 eV. For light polarised across c, the ε₂ of the transitions between bands is already over 1 at 0.3 eV, the lowest energy that is looked at, so no onset is given. A clear window, in which it stays under 1 just above the plasmon, is looked for only where the plasmon lies under 5 eV.", "At 633 nm, depending on the polarisation, it reflects 60% across c and 57% along c, a contrast of 2 points by the unrounded values.", "The absorption of a small sphere of it in water has no strong, clear peak between 0.5 and 5 eV, but rises to 66 μm² per μm³ by 5 eV. The sphere's plasmon needs ε₁ near −3.5 and a small ε₂.", "From 2.43 eV to 2.51 eV, ε₁ is negative for one polarisation and positive for another. But to count as hyperbolic it has to be larger in size than ε₂ in both, and no such range is 0.05 eV wide. Within that stretch it comes nearest at 2.47 eV, where ε is −2.4 + 39i across c and 3.5 + 44i along c."]}, "run_times": {"this_property": ["r²SCAN single point with independent-particle optics (12 atoms, 324 k-points, 162-point k-mesh for the optics, 217 bands, k·p interpolation between the k-points): 3.6 min on 4 vCPUs (AMD EPYC)."]}}